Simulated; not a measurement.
{"formula": "CuRh2F11", "space_group": "Iba2", "property": "band gap", "method": {"name": "HSE06, without phonons or spin–orbit coupling", "program": "dft", "known_error": "In our tests on 44 magnetic insulators of 3d metals, HSE06 missed the measured gap, mostly an edge of absorption, by 0.7 eV on average, and was usually too wide."}, "notes": ["The least direct gap is taken within one spin.", "HSE06's band edges were sought on its k-mesh, at points where the ground state's bands lie at or near their edges, and where its own levels pointed to a narrower gap. So a place that symmetry doesn't fix is usually taken from those bands, and is only rough.", "An atomic sphere holds only a third to three quarters of a 4d or 5d ion's spin.", "Coordinates of k are in the reciprocal axes of the conventional cell.", "The remaining notes are on the crystal's structure and ground state.", "r²SCAN+rVV10 can choose the wrong magnetic order, or give one to a crystal that really has none."], "caution": "The crystal's structure or ground state is in some doubt; see the notes after the results.", "structure": {"cell": {"a": 7.317, "b": 10.957, "c": 9.551}, "sites": [["Cu", "4a", 0, 0, 0], ["Rh", "8c", 0.1906, 0.4028, 0.2043], ["F", "4b", 0, 0.5, 0.3014], ["F", "8c", 0.0435, 0.3848, 0.0513], ["F", "8c", 0.1027, 0.2656, 0.2892], ["F", "8c", 0.1246, 0.1769, 0.6035], ["F", "8c", 0.1434, 0.0767, 0.8624], ["F", "8c", 0.1905, 0.0465, 0.13]], "relaxed_in": "r²SCAN+rVV10", "starting_structure": "a calculated one from the Alexandria database"}, "values": {"band_gap_eV": 0.55, "gap_type": "indirect, but nearly direct", "valence_top_at": "zone-boundary point k = (0.5, 0.5, 0)", "conduction_bottom_at": "zone-boundary point k = (0, 1, 0)", "least_direct_gap_eV": 0.56, "sizes_of_the_largest_moments_within_atomic_spheres_μB": {"Cu": 0.83, "Rh": 0.79, "F": 0.16}}, "ground_state": {"method": "r²SCAN+rVV10", "program": "dft", "energy_above_hull_meV_per_atom": 83, "band_gap_eV": 0.08, "magnetic_order": "ferromagnetic", "kind_of_order_is_decided_in_this_method": false}, "notes_on_the_results": {"notes": ["Both edges belong to the minority spin.", "The remaining notes are on the crystal's structure and ground state.", "The crystal's relaxation began in space group Ibam with 28 atoms in the primitive cell, and didn't keep that symmetry.", "The magnetic order is undecided, since the lowest states are too close to rank with confidence.", "The ground state leaves out spin–orbit coupling, which is strong on Rh, and can change or remove the moments, and with them the order and any gap."]}, "run_times": {"this_property": ["HSE06 single point with band energies, 3 runs (28 atoms, 3×3×3 k-mesh, bands at 6 k-points, spin-polarised): 2.1 to 2.9 min each on 16 vCPUs (AMD EPYC), summing to 7.3 min.", "PBEsol+U single point, 5 runs (28 atoms, 2×2×2 k-mesh, spin-polarised): 19 to 34 s each on 4 vCPUs (AMD EPYC), summing to 2.2 min.", "PBEsol+U search for the lowest filling of the orbitals (28 atoms, 2×2×2 k-mesh, spin-polarised, light settings): 3.0 min on 4 vCPUs (AMD EPYC).", "Together these used 2.3 vCPU-hours."]}}